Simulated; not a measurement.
{"formula": "Ba2InSbSe5", "space_group": "Cmc2_1", "property": "relaxed structure and ground state", "method": {"name": "r²SCAN", "program": "ABINIT 10.8.3", "in_general": "The crystal is relaxed with density functional theory in ABINIT, a plane-wave PAW code, using r²SCAN, a meta-GGA functional, with spin. DFT starts from a learned potential's guess (PET-MAD or PET-OMat) where that lies near the starting structure, and from the starting structure too where the guess goes far. A few collinear magnetic orders are tried wherever a moment survives, and the relaxation keeps the starting symmetry unless such an order lowers it. All this is at 0 K, for perfectly ordered crystals, without zero-point energy, spin–orbit coupling, a Hubbard U or long-range dispersion forces. ABINIT's PAW files are the JTH set, which was made with PBE."}, "structure": {"cell": {"a": 4.329, "b": 19.279, "c": 13.29}, "sites": [["Ba", "4a", 0, 0.1134, 0], ["Ba", "4a", 0, 0.1292, 0.3799], ["In", "4a", 0, 0.4386, 0.2414], ["Sb", "4a", 0, 0.2184, 0.6656], ["Se", "4a", 0, 0.0434, 0.6319], ["Se", "4a", 0, 0.2829, 0.0257], ["Se", "4a", 0, 0.3114, 0.3189], ["Se", "4a", 0, 0.3528, 0.6875], ["Se", "4a", 0, 0.4972, 0.9102]], "relaxed_in": "r²SCAN", "starting_structure": "a measured one from the Crystallography Open Database", "before_relaxation": {"space_group": "Cmc2_1", "cell": {"a": 4.305, "b": 18.968, "c": 13.034}, "sites": [["Ba", "4a", 0, 0.1133, 0], ["Ba", "4a", 0, 0.128, 0.3789], ["In", "4a", 0, 0.4389, 0.238], ["Sb", "4a", 0, 0.2205, 0.6642], ["Se", "4a", 0, 0.0442, 0.6281], ["Se", "4a", 0, 0.2834, 0.0225], ["Se", "4a", 0, 0.3099, 0.3173], ["Se", "4a", 0, 0.3561, 0.6868], ["Se", "4a", 0, 0.4982, 0.9101]]}}, "values": {"volume_Å3_per_atom": 30.81, "density_g_per_cm3": 5.43, "formation_energy_eV_per_atom": -1.379, "band_gap_eV": 1.13, "least_direct_gap_eV": 1.61, "magnetic_order": "none"}, "measured": ["Measured at 153 K: a = 4.305 Å, b = 18.968 Å and c = 13.034 Å (Hao et al., Journal of Solid State Chemistry, 2012; COD 1562734). The relaxed volume is 4.2% larger. In the measured cell, the relaxed fractional coordinates put every atom within 0.07 Å of its measured place."], "notes_on_the_results": {"notes": ["Relaxed Ba₂InSbSe₅: space group Cmc2_1, 18 atoms in the primitive cell, 30.81 Å³ per atom, 5.43 g/cm³", "Neighbours: Ba1 and Ba2 have 8 Se at 3.28 to 3.74 Å. In has 4 Se (1 at 2.56, 2 at 2.63 and 1 at 2.66 Å) [InSe₄ tetrahedron, angles 96 to 115°]. Sb has 6 Se (5 at 2.61 to 3.03 and 1 at 3.40 Å). Se1 has 2 In at 2.63 Å (111° apart), 1 Sb at 3.40 Å and 2 Ba at 3.49 and 3.74 Å. Se2 has 2 Sb at 2.85 Å (99° apart) and 3 Ba (1 at 3.29 and 2 at 3.36 Å). Se3 has 1 In at 2.66 Å, 2 Sb at 3.03 Å and 3 Ba (2 at 3.55 and 1 at 3.60 Å). Se4 has 1 Sb at 2.61 Å and 4 Ba (2 at 3.36 and 2 at 3.37 Å). Se5 has 1 In at 2.56 Å and 4 Ba (2 at 3.28 and 2 at 3.34 Å). The shortest In–Sb distance is 3.86 Å.", "Formation energy: −1.379 eV per atom, from bcc Ba (space group Im-3m), fcc In (space group Fm-3m), rhombohedral Sb (space group R-3m) and trigonal Se (space group P3_121).", "Magnetism: no moments survive from a start with parallel spins.", "Band gap (r²SCAN): 1.13 eV, indirect, from a point near k = (0.27, 0.94, 0.01) to Γ. The least direct gap is 1.61 eV, at Γ. Here k is in the reciprocal axes of the conventional cell."]}, "run_times": {"this_calculation": ["ABINIT, r²SCAN single point, 2 runs (18 atoms): 6.3 min (10 k-points, spin-polarised, light settings) and 6.8 min (40 k-points) on 16 vCPUs (Intel Xeon).", "The learned potential PET-OMat, finite-difference Hessian to precondition DFT's relaxation (18 atoms): 11 s on 4 vCPUs (AMD EPYC).", "ABINIT, r²SCAN relaxation (18 atoms, 10 k-points, 3 steps): 12 min on 16 vCPUs (Intel Xeon).", "ABINIT, r²SCAN single point with band energies (18 atoms, 20 k-points, bands at 86 k-points): 14 min on 16 vCPUs (Intel Xeon).", "Together these used 10 vCPU-hours."]}}